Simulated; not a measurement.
{"formula": "Zn2SeS", "space_group": "P-4m2", "property": "surface energy and band edges", "of": {"face": "(0 0 1)", "terminations": ["half a plane of Zn, with S at 1.31 Å beneath it as cut", "half a plane of Zn, with Se at 1.45 Å beneath it as cut"]}, "method": {"name": "r²SCAN on a slab, with HSE06 for the band edges that are marked so", "program": "dft", "known_error": "In our tests on ten faces, ionisation energies were on average 0.4 eV off in HSE06 and 0.8 in r²SCAN, and up to 1.1 and 1.7 too low (MgO), and seven faces' affinities 0.3 and 0.4 eV off on average, and up to 0.9 and 1.2; the surface energy is untested."}, "notes": ["The cut leaves half of one plane on each side, and a face that ends in a whole plane can have very different values.", "The cut breaks 6.5 Zn–S (2.35 Å) and 6.5 Zn–Se (2.44 Å) bonds per nm², for the two new faces together.", "The slab's two sides differ, so its energy and stress are their means, and any pair of numbers is in the order of the terminations.", "The slab is bare and stoichiometric. A learned potential (PET-OMat) chose its cut and starting positions, from which r²SCAN relaxed it, with its middle held. A reconstruction may have been missed.", "The remaining notes are on the crystal's structure and ground state.", "The gap in r²SCAN is typically 20 to 30% too narrow, by our tests."], "caution": "Some of these results are doubtful; see the notes after them.", "values": {"mean_surface_energy_J_per_m2": 0.68, "ionisation_energy_eV": [5.72, 5.64], "electron_affinity_eV": [3.55, 3.47], "ionisation_energy_hse06_eV": [6.07, 6.0], "electron_affinity_hse06_eV": [3.31, 3.23], "mean_tensile_surface_stress_averaged_over_directions_N_per_m": -0.3, "outer_atoms_move_out_from_slab_middle_A": [{"Zn": -1.08}, {"Zn": -1.2}]}, "structure": {"cell": {"a": 3.909, "c": 5.527}, "sites": [["Zn", "2g", 0, 0.5, 0.2629], ["Se", "1a", 0, 0, 0], ["S", "1c", 0.5, 0.5, 0.5]], "relaxed_in": "r²SCAN", "starting_structure": "a calculated one from the Materials Project", "slab": {"atoms": 32, "thickness_A": 22.1, "surface_cell": {"a": 5.53, "b": 5.53, "gamma": 90.0}}}, "ground_state": {"method": "r²SCAN", "program": "dft", "energy_above_hull_meV_per_atom": 10, "magnetic_order": "none"}, "notes_on_the_results": {"notes": ["Relaxing moves Zn atoms by up to 1.2 Å, so the values are of a face that has rearranged, and may no longer end as it was cut."]}, "run_times": {"this_property": ["The learned potential PET-OMat, first guess at the structure, which DFT may not use (4 atoms): 14 s on 4 vCPUs (Intel Xeon).", "The learned potential PET-OMat, screening and relaxations of candidate slabs, 3 runs (at most 128 atoms): from 19 s (1 face) to 98 s (12 faces) on 16 vCPUs (AMD EPYC), summing to 2.3 min.", "r²SCAN single point, 13 runs: from 6 s (4 atoms, 168 k-points) to 50 s (24 atoms, 24 k-points, cell with vacuum) on 4 vCPUs (AMD EPYC), summing to 5.9 min.", "r²SCAN single point (40 atoms, 12 k-points, cell with vacuum): 23 s on 16 vCPUs (AMD EPYC).", "r²SCAN relaxation in a fixed cell, 6 runs (cell with vacuum): from 10 s (16 atoms, 15 k-points, 3 steps) to 20 s (40 atoms, 9 k-points, 4 steps) on 16 vCPUs (AMD EPYC), summing to 89 s.", "r²SCAN single point with band energies, 3 runs (cell with vacuum): from 36 s (24 atoms, 24 k-points, bands at 33 k-points) to 65 s (32 atoms, 16 k-points, bands at 24 k-points) on 16 vCPUs (AMD EPYC), summing to 2.6 min.", "r²SCAN single point with band energies (4 atoms, 108 k-points, bands at 1 k-point): 6 s on 4 vCPUs (AMD EPYC).", "HSE06 single point (4 atoms, 108 k-points): 5 s on 16 vCPUs (AMD EPYC).", "HSE06 single point, 3 runs (cell with vacuum): from 1.8 min (16 atoms, 12 k-points) to 6.6 min (28 atoms, 6 k-points) on 16 vCPUs (AMD EPYC), summing to 12 min.", "Together these used 5.5 vCPU-hours.", "These runs were for 3 cuts of its faces together."]}}